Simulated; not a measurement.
{"property": "core-level binding energies and their shifts (XPS)", "surface": "hydroxylated monoclinic HfO₂(-111), with 2.3 terminal OH and 2.3 bridging OH per nm²", "species": "ClF3 (chlorine trifluoride), adsorbed whole. 2 of its F are each bonded to 1 Hf of the surface; its Cl is bonded to 1 O of the surface.", "structure_from": "r²SCAN+rVV10 in our DFT code relaxed it, after a search with a learned potential. It's the lowest structure found in which the adsorbate stays whole, but the search also met a lower product of a reaction. In that functional it lies at -2.11 eV from the clean slab and the free adsorbate.", "series": ["Core levels after adsorption of fluorinating gases on hydroxylated monoclinic HfO₂(-111), with 2.3 terminal OH and 2.3 bridging OH per nm², changing the gas", "Core levels after adsorption of the compounds MF3 on hydroxylated monoclinic HfO₂(-111), with 2.3 terminal OH and 2.3 bridging OH per nm², changing the central atom M", "Core levels after adsorption of ClF3 on hydroxylated crystalline oxides, changing the oxide", "Core levels after adsorption of ClF3 on hydroxylated HfO₂, changing its form and face", "Core levels after adsorption of ClF3 on the metals, nitrides and oxides that meet in selective deposition, changing the surface", "Core levels after adsorption of ClF3 on monoclinic HfO₂(-111), changing how the surface is ended"], "slab": "The slab was cut from the bulk crystal, with 3 trilayers, of which the lowest is held. Water was split on it, at places that were sought with the learned potential PET-MAD and ranked in r²SCAN+rVV10. Its back has the same ending, which is held too. Here its cell has 12 H, 78 O, 36 Hf, Cl and 3 F in all, on 1.31 nm², which makes 0.76 of the added species per nm². A terminal OH can lean over to bridge two Hf at almost no change of energy, so an adsorbate can move it. On the like face of ZrO₂ every OH is bridging.", "definition": "A binding energy is the energy that takes one electron out of that atom's core shell, with the other electrons relaxed and the nuclei held, as in the main line of an X-ray photoelectron spectrum (XPS). It counts from the clean face's vacuum level, with the substrate's own lines held where they are on the clean face, as spectra are aligned in practice. A measured spectrum counts from the sample's Fermi level, and so lies several eV lower, so it's the distances between the lines here, the substrate's included, that compare with one. A shift is this line less the other, so that a positive one is a higher binding energy. Its initial-state part is the change in the depth of the shell's Kohn–Sham level without a hole, and its final-state part is the rest, which is negative where the hole is better screened. Satellites, multiplets and vibrations are left out.", "method": "Plane-wave PAW DFT in VASP 6.6.1, in r²SCAN, HSE06 and PBEsol, all on that one structure, with a cutoff of 450 eV, real-space projectors, Gaussian smearing of 0.05 eV, the Γ point, and the Coulomb kernel cut off across the vacuum. The PAW files are H, O, Hf_sv_GW, Cl_GW and F. Each energy is the difference of two self-consistent total energies, with and without the hole (ΔSCF). The hole is spherical and has no spin, and the rest of the core is frozen. The runs have no spin. The electron leaves the slab. Our own classical correction turns the thin slab, with a hole in every cell, into a thick solid with one hole. It treats the hole as a charge in a layered dielectric (after Komsa and Pasquarello, Phys. Rev. Lett. 110, 095505, 2013), whose permittivity is the slab's own answer to a field in r²SCAN. With a hole the bands' fillings are held, with few or no empty bands, so VASP's warnings of too few bands and of their order are expected. The energy is minimised until a step gains under 3 meV, or for at most 16 steps (twice, if those still gain over 30), in PBEsol from the ground state's orbitals, and then in each other functional from the last one's. That aims at the state which grows out of the ground state, though where the hole pulls an empty level down, electrons can drift into it. Charges are Bader's, from critic2, and count the hole's own. They're only a rough guide to a shift, since a hole makes its atom's basin swell, and the border between two atoms of one element moves easily. So a species' gain of Bader electrons overstates what the hole draws from the slab, most of all where its atom is bonded to the surface. A bond here is a distance within about 0.4 Å of the sum of two covalent radii.", "scale": "The calculation gives only differences, so each functional is made to match one measured line of each element, which no shift depends on: Cl 2p3/2 at 207.39 eV in HCl gas (as given by Beach, 1985); F 1s at 694.31 eV in HF gas (as given by Beach, 1985); Hf 4f7/2 at 14.2 eV from the Fermi level in hafnium (as given by the X-Ray Data Booklet), with HSE06 made to match r²SCAN on HfCl4 gas instead; O 1s at 539.9 eV in H2O gas (as given by Ozaki et al., 2016). ", "known_errors": "Our lab check was on OH, water and small molecules on oxides, half of them on TiO₂. r²SCAN missed 14 measured shifts between two lines of one element in one sample by 0.30 eV on average, or 11% of their mean size (HSE06 by 0.31 eV and PBEsol by 0.29 eV), and by 1.1 at most, and had the right sign in 14 of the 14 of 0.2 eV or more. It missed 4 distances between lines of unlike elements by 0.34 eV on average, or 0.16% (HSE06 by 0.26 eV and PBEsol by 0.53 eV), and by 0.5 at most. That met our own marks. It had no case like this one, with such a species on this sort of substrate, so these values' errors may be larger. A transition metal's own line in a compound is less sure: r²SCAN missed 6 measured shifts of Ti, Cr, Fe and Co between gases by 0.45 eV on average, or 18% (HSE06 by 0.30 eV). The scale of Hf is set in a metallic crystal, and carries over to other materials less well. On such scales r²SCAN's binding energies of gases were off from measurements by -0.1 to +0.1 eV for Sn, -1.2 to -0.3 eV for Ti, -1.1 to -0.3 eV for Cr, +0.3 to +0.4 eV for Fe and +0.2 to +0.9 eV for Co (at most 0.3%), and no other element was tested. A distance between such a line and another element's has that error too, and shifts between like compounds should be surer. On the molecules by which we chose the PAW files, r²SCAN's shifts differed on average from those of all-electron PySCF, whose whole core relaxes, by 0.09 eV for Cl (3%; 7 molecules; 0.03 eV in the final-state part alone), 0.03 eV for F (3%; 8 molecules; 0.01 eV in the final-state part alone), 0.04 eV for Hf (2%; 3 molecules; 0.25 eV in the final-state part alone) and 0.03 eV for O (2%; 8 molecules; 0.05 eV in the final-state part alone). In tests on a few insulators and semiconductors, a line moved by 0.03 eV on average and 0.16 at most with the holes twice as far apart, at the same coverage (21 holes, in PBEsol); by 0.03 eV on average and 0.10 at most with a thicker slab (9 holes, in PBEsol); by 0.01 eV on average and 0.08 at most with a finer k-mesh (15 holes, in PBEsol); by 0.03 eV on average and 0.13 at most with a cutoff of 600 eV and exact projectors (9 holes, in r²SCAN). Between our thin slabs of one compound, the distance of the substrate's own lines from each other varies by up to about 0.4 eV (0.7 in SrTiO₃). No shift of a surface species from a free molecule was checked against measurements, and such a one also has the error of the face's vacuum level. The lines are for this coverage, and include the field of the species in the other cells. In three PBEsol tests outside metals, a quarter of the coverage moved a line by 0.14 to 0.37 eV, or 14 to 27% of the species' change to the vacuum level. A line also depends on its structure: bonds 0.02 Å shorter moved one molecule's Hf 4f by 0.22 eV.", "doubts_on_the_structure": ["It counts as whole, but has 1 Cl–F bond stretched by over 18%, and so has gone part of the way to a reaction."], "substrate": {"about": "Its own lines are of a hole on one atom near the clean slab's middle, which is only 5 Å under its outermost atoms, moved by their initial-state shifts to the mean of that element's atoms there.", "binding_energy_eV": {"Hf 4f7/2": {"r²SCAN": 21.33, "HSE06": 21.31, "PBEsol": 20.97}, "O 1s": {"r²SCAN": 535.2, "HSE06": 535.2, "PBEsol": 535.35}}, "standard_deviation_of_those_atoms'_levels_in_r²SCAN_eV": {"Hf": 0.05, "O": 0.21}, "electronic_permittivity_in_the_slab's_middle_in_r²SCAN": 4.4, "change_of_the_vacuum_level_from_the_clean_face's_in_r²SCAN_eV": 0.49}, "lines": [{"line": "Cl 2p3/2", "atom": "Cl1", "which_is": "Cl in ClF3, bonded to 2 F, and to O of the surface", "atoms_like_it_with_itself": 1, "bond_lengths_ang": {"F": [1.76, 1.76], "surface O": [1.85]}, "height_over_the_clean_face's_outermost_heavy_atom_ang": 0.7, "binding_energy_eV": {"r²SCAN": null, "HSE06": null, "PBEsol": null}}, {"line": "F 1s", "atom": "F2", "which_is": "F in ClF3, bonded to Hf of the surface", "atoms_like_it_with_itself": 1, "bond_lengths_ang": {"surface Hf": [2.09]}, "height_over_the_clean_face's_outermost_heavy_atom_ang": 0.4, "doubt": "Its energy was slow to settle, probably as electrons drifted into a level that the hole pulls down. So every functional's value may include some or all of that transfer, and a measured line may be split, or lie higher. ", "binding_energy_eV": {"r²SCAN": 689.45, "HSE06": 689.37, "PBEsol": 689.5}, "shifts": [{"from": "free ClF3's F bonded to Cl (the one at 692.35 eV in r²SCAN, 1.71 Å from its heavy neighbour)", "eV": {"r²SCAN": -2.9, "HSE06": -2.87, "PBEsol": -2.94}, "initial-state_part_in_r²SCAN_eV": -0.92, "final-state_part_in_r²SCAN_eV": -1.98}], "in_r²SCAN": {"bader_charge_without_and_with_the_hole_e": [-0.62, 0.01], "species'_gain_of_bader_electrons_with_the_hole": 0.29, "correction_for_the_hole's_images_already_included_eV": 2.5}}, {"line": "F 1s", "atom": "F3", "which_is": "F in ClF3, bonded to Cl, and to Hf of the surface", "atoms_like_it_with_itself": 1, "bond_lengths_ang": {"Cl": [1.76], "surface Hf": [2.34]}, "height_over_the_clean_face's_outermost_heavy_atom_ang": 0.4, "rerun": "So r²SCAN and HSE06 were run again from r²SCAN's own ground state, which stops sooner, with less of that transfer, and those are the values here. Where a transfer is real, the first value may be the better one. PBEsol's correction for the images takes the new dipole too. At first r²SCAN gave 690.75 eV.", "doubt": "Its energy was slow to settle, probably as electrons drifted into a level that the hole pulls down. So every functional's value may include some or all of that transfer, and a measured line may be split, or lie higher. ", "binding_energy_eV": {"r²SCAN": 690.91, "HSE06": 691.06, "PBEsol": 690.78}, "shifts": [{"from": "free ClF3's F bonded to Cl (the one at 692.36 eV in r²SCAN, 1.71 Å from its heavy neighbour)", "eV": {"r²SCAN": -1.44, "HSE06": -1.17, "PBEsol": -1.66}, "initial-state_part_in_r²SCAN_eV": 0.9, "final-state_part_in_r²SCAN_eV": -2.34}], "in_r²SCAN": {"bader_charge_without_and_with_the_hole_e": [-0.47, 0.05], "species'_gain_of_bader_electrons_with_the_hole": 0.4, "correction_for_the_hole's_images_already_included_eV": 2.47}}, {"line": "F 1s", "atom": "F4", "which_is": "F in ClF3, bonded to Cl", "atoms_like_it_with_itself": 1, "bond_lengths_ang": {"Cl": [1.76]}, "height_over_the_clean_face's_outermost_heavy_atom_ang": 2.3, "doubt": "Its energy was slow to settle, probably as electrons drifted into a level that the hole pulls down. So every functional's value may include some or all of that transfer, and a measured line may be split, or lie higher. ", "binding_energy_eV": {"r²SCAN": 689.1, "HSE06": 689.04, "PBEsol": 689.17}, "shifts": [{"from": "free ClF3's F bonded to Cl (the one at 694.77 eV in r²SCAN, 1.61 Å from its heavy neighbour)", "eV": {"r²SCAN": -5.67, "HSE06": -5.83, "PBEsol": -5.47}, "initial-state_part_in_r²SCAN_eV": -3.17, "final-state_part_in_r²SCAN_eV": -2.5}], "in_r²SCAN": {"bader_charge_without_and_with_the_hole_e": [-0.47, 0.08], "species'_gain_of_bader_electrons_with_the_hole": 0.45, "correction_for_the_hole's_images_already_included_eV": 2.68}}, {"line": "Hf 4f7/2", "atom": "Hf5", "which_is": "surface Hf bonded to 6 O, and to F of the species", "atoms_like_it_with_itself": 2, "bond_lengths_ang": {"O": [1.99, 2.09, 2.14, 2.15, 2.19, 2.35], "species F": [2.09]}, "height_over_the_clean_face's_outermost_heavy_atom_ang": -1.6, "binding_energy_eV": {"r²SCAN": 21.56, "HSE06": 21.55, "PBEsol": 21.2}, "shifts": [{"from": "the substrate's own line", "eV": {"r²SCAN": 0.24, "HSE06": 0.24, "PBEsol": 0.23}, "initial-state_part_in_r²SCAN_eV": 0.05, "final-state_part_in_r²SCAN_eV": 0.19}], "in_r²SCAN": {"bader_charge_without_and_with_the_hole_e": [2.68, 2.84], "range_of_the_like_atoms'_initial-state_shifts_from_this_one_eV": [0.0, 0.07], "correction_for_the_hole's_images_already_included_eV": 2.3}}, {"line": "O 1s", "atom": "O6", "which_is": "surface O bonded to 3 Hf, and to Cl of the species", "atoms_like_it_with_itself": 1, "bond_lengths_ang": {"Hf": [2.24, 2.35, 2.37], "species Cl": [1.85]}, "height_over_the_clean_face's_outermost_heavy_atom_ang": -1.1, "binding_energy_eV": {"r²SCAN": 536.17, "HSE06": 536.2, "PBEsol": 536.27}, "shifts": [{"from": "the substrate's own line", "eV": {"r²SCAN": 0.97, "HSE06": 1.01, "PBEsol": 0.92}, "initial-state_part_in_r²SCAN_eV": 1.13, "final-state_part_in_r²SCAN_eV": -0.16}], "in_r²SCAN": {"bader_charge_without_and_with_the_hole_e": [-1.07, -0.7], "correction_for_the_hole's_images_already_included_eV": 2.45}}], "agreement_of_the_functionals": {"shifts_whose_sign_they_agree_on": 5, "shifts_whose_sign_they_disagree_on": 0, "their_mean_span": "0.21 eV, or 9% of the shifts' mean size"}, "clean_face's_top_atoms'_binding_energies_in_r²SCAN_eV": ["O bonded to H and Hf, 0.0 Å deep: 535.96", "Hf bonded to 7 O, 1.9 Å deep: 21.28", "Hf bonded to 7 O, 2.2 Å deep: 21.59", "O bonded to H and 2 Hf, 0.6 Å deep: 536.22", "O bonded to 3 Hf, 1.3 Å deep: 534.75", "O bonded to 3 Hf, 1.2 Å deep: 535.15", "Hf bonded to 6 O, 1.9 Å deep: 21.52", "O bonded to 4 Hf, 2.8 Å deep: 535.51", "O bonded to 3 Hf, 2.0 Å deep: 534.75", "O bonded to 3 Hf, 1.7 Å deep: 535.11", "O bonded to 3 Hf, 3.2 Å deep: 535.19"], "structure": {"about": "In Å, with z along the outward normal. The atoms with lines are numbered, and the rest of the species and the slab's nearest atoms follow.", "cell_ang": [[11.87, 0.0, 0.0], [-4.945, 11.033, 0.0], [0.0, 0.0, 24.0]], "atoms": ["Cl1 0.00 0.00 0.00", "F2 -0.11 2.07 -0.24", "F3 -0.03 -1.75 -0.22", "F4 0.37 -0.28 1.70", "Hf5 0.51 2.22 -2.23", "O6 -0.41 0.10 -1.80", "O 1.73 3.72 -2.66", "O 1.41 1.10 -3.75", "O -1.30 2.07 -3.36", "O 2.27 1.36 -1.33", "O -0.60 4.07 -1.88", "Hf -0.01 -1.98 -2.55", "Hf -2.61 0.55 -2.55", "H -2.45 0.23 0.15", "O -2.05 -1.38 -3.25", "H 2.75 2.07 -0.85", "O -1.27 -3.50 -1.84", "O -2.96 0.05 -0.64", "O 1.98 -1.33 -2.38", "O 1.08 -3.72 -2.66", "Hf 3.18 0.29 -2.88", "Hf 0.63 5.56 -2.60", "Hf -2.39 3.97 -2.88", "O 2.78 -3.78 -0.68", "O 0.36 2.70 -5.72", "O 0.02 -2.09 -4.53"]}, "run_times": ["the ground state of a slab in VASP, in PBEsol and then r²SCAN and then HSE06, with its answer to a field (130 atoms): 2,103 s on 16 vCPUs (AMD EPYC).", "a core hole of a slab in VASP, in PBEsol and then r²SCAN and then HSE06, 6 runs (130 atoms): 1,854 to 2,669 s each on 16 vCPUs (AMD EPYC, Intel Xeon).", "a core hole of a slab in VASP, in r²SCAN and then HSE06 (130 atoms): 2,427 s on 16 vCPUs (Intel Xeon)."]}